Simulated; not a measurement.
{"formula": "C11H12N4O", "space_group": "C2/c", "property": "refractive index and optical absorption", "method": {"name": "r²SCAN+rVV10 by independent particles, moved to HSE06's gap, without excitons, local fields, phonons or spin–orbit coupling", "program": "dft", "known_error": "In our tests on three crystals of molecules or rare-gas atoms the refractive index was 6 to 9% too high, partly because their relaxed cells are denser than the measured ones."}, "notes": ["The onsets rest on HSE06's gap, which is too narrow in such crystals, and leave out excitons, which lower a real edge and so take back much of that error, or reverse it. In our two tests, that gap lay 0.3 and 0.4 eV above the measured edge of absorption.", "Coordinates of k are in the reciprocal axes of the conventional cell.", "The remaining notes are on the crystal's structure and ground state.", "In a crystal of molecules, the gap in r²SCAN+rVV10 was typically 35 to 45% narrower than by G₀W₀ in our tests."], "values": {"refractive_index_at_long_wavelengths": 1.81, "electronic_permittivity": 3.27, "refractive_index_at_589_nm": 1.87, "refractive_index_at_589_nm_by_polarisation": {"nearly perpendicular to the bc plane": 1.84, "along b": 1.85, "at 7° from c": 1.91}, "birefringence_at_long_wavelengths": 0.069, "birefringence_at_589_nm": 0.074, "abbe_number": 19, "onset_of_direct_absorption_at_1_per_μm_eV": 4.08, "onset_above_band_gap_eV": 0.01, "onset_of_direct_absorption_at_10_per_μm_eV": 4.19, "direct_absorption_at_589_nm_per_μm": 0, "efficiency_of_an_ideal_solar_cell_0.5_μm_thick_by_direct_absorption_percent": 0.0}, "structure": {"cell": {"a": 14.342, "b": 4.549, "c": 15.879, "beta": 108.52}, "sites": [["C", "4e", 0, -0.0197, 0.25], ["C", "8f", 0.095, 0.2943, 0.0087], ["C", "8f", 0.139, 0.5008, 0.4688], ["C", "8f", 0.2103, 0.363, 0.1437], ["C", "8f", 0.2245, 0.3577, 0.5197], ["C", "8f", 0.2402, 0.0699, 0.39], ["H", "8f", 0.0293, 0.1803, 0.969], ["H", "8f", 0.0483, 0.3957, 0.7062], ["H", "8f", 0.0799, 0.0568, 0.6656], ["H", "8f", 0.1055, 0.4571, 0.3986], ["H", "8f", 0.1743, 0.1695, 0.3455], ["H", "8f", 0.2379, 0.3041, 0.2136], ["O", "4e", 0, 0.2565, 0.25], ["N", "8f", 0.0515, 0.1727, 0.7069], ["N", "8f", 0.129, 0.2241, 0.0947]], "relaxed_in": "r²SCAN+rVV10", "starting_structure": "a measured one from the Crystallography Open Database"}, "ground_state": {"method": "r²SCAN+rVV10", "program": "dft", "energy_above_hull_meV_per_atom": 155, "magnetic_order": "none"}, "notes_on_the_results": {"notes": ["Every transition is moved up by 0.83 eV, which makes the least direct gap 4.08 eV, as in HSE06. That is also its band gap, to within 0.02 eV.", "The transition across r²SCAN+rVV10's least direct gap, at a point near k = (0.06, 0.49, 0), is weak: its Kane energy 2|p|²/m is 0.18 eV, as a mean over polarisations. That is summed over the 3 transitions within about 0.03 eV of the lowest. The first transition at that point whose mean Kane energy is 1 eV or more lies 0.18 eV higher.", "The polarisations' onsets lie close together: their spread, from where one reaches 1 per μm to where all do, is 0.05 eV.", "Up to 11 eV, the mean ε₂, smoothed by 0.1 eV, has peaks of 2.9 at 4.3 eV, 3.5 at 5.3 eV, 2.8 at 6.5 eV and 3.6 at 7.7 eV.", "The remaining notes are on the crystal's structure and ground state.", "Its volume ends 7% smaller than in the measured structure from which it began. The calculation leaves out thermal and zero-point expansion."]}, "run_times": {"this_property": ["HSE06 single point with band energies (56 atoms, 15 k-points, bands at 9 k-points): 92 s on 16 vCPUs (Intel Xeon).", "r²SCAN+rVV10 single point with independent-particle optics (56 atoms, 36 k-points, 208 bands, k·p interpolation between the k-points): 42 s on 16 vCPUs (Intel Xeon).", "r²SCAN+rVV10 single point with independent-particle optics (56 atoms, 36 k-points, 1 k-point for the optics, 76 empty bands): 27 s on 16 vCPUs (Intel Xeon).", "Together these used 43 vCPU-minutes."]}}